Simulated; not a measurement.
{"formula": "Au2NpBr6", "space_group": "C2/c", "property": "electric field gradients and quadrupole couplings", "method": {"name": "r²SCAN+rVV10", "program": "dft", "known_error": "These runs use the DFT code's usual PAW data, as the ground state did."}, "notes": ["The gradients are for atoms at rest. Vzz is the tensor's principal value of largest size. A coupling is the size of eQVzz/h, for the isotope's tabulated quadrupole moment Q (Stone, IAEA, INDC(NDS)-0833, 2021). A site's number counts its element's sites in the structure's order.", "Spin–orbit coupling is left out, which can move the gradients at and beside Au and Np. In our tests it moved some heavy elements' by next to nothing, and Bi's in Bi₂Se₃ by over half.", "The gradients are those of the magnetic state, whose order, uneven filling of the orbitals or slight distortion can give a site a gradient or an asymmetry that the structure's symmetry forbids. Where it makes a site's atoms differ, the largest is given. An NQR line leaves out the hyperfine field of that order, which would split it.", "The remaining notes are on the crystal's structure and ground state.", "A partly filled 5f shell has several states in r²SCAN, and a calculation can end in one that is up to 0.1 eV per atom above the lowest, with another gap and another ranking of the magnetic orders.", "The ground state's moments on neptunium are the spins alone, without the orbital moments that spin–orbit coupling brings. The real moments on neptunium, and their order, may be quite different, or they may vanish.", "r²SCAN puts the filled 5f levels of neptunium too high and the empty ones too low, so the real gap may be much wider than r²SCAN's, as it was by 1.5 to 2 eV in our tests of three dioxides.", "r²SCAN+rVV10 can choose the wrong magnetic order, or give one to a crystal that really has none."], "caution": "The crystal's structure or ground state is in some doubt; see the notes after the results.", "structure": {"cell": {"a": 13.136, "b": 12.826, "c": 6.894, "beta": 98.01}, "sites": [["Au", "8f", 0.1118, 0.002, 0.333], ["Np", "4e", 0, 0.4026, 0.25], ["Br", "8f", 0.1212, 0.4318, 0.6195], ["Br", "8f", 0.124, 0.1329, 0.59], ["Br", "8f", 0.1258, 0.2673, 0.1156]], "relaxed_in": "r²SCAN+rVV10", "starting_structure": "a calculated one from the Alexandria database"}, "values": {"sites": {"Au": {"Vzz_1e21_V_per_m2": -31.4, "asymmetry": 0.37, "Vzz_axis": "towards a neighbouring Br", "isotope": "197Au", "quadrupole_coupling_size_MHz": 415, "highest_NQR_line_MHz": 212}, "Np": {"Vzz_1e21_V_per_m2": null}, "Br1": {"Vzz_1e21_V_per_m2": -12.8, "asymmetry": 0.34, "isotope": "79Br", "quadrupole_coupling_size_MHz": 95.4, "highest_NQR_line_MHz": 48.6}, "Br2": {"Vzz_1e21_V_per_m2": -40.1, "asymmetry": 0.01, "isotope": "79Br", "quadrupole_coupling_size_MHz": 300, "highest_NQR_line_MHz": 150}, "Br3": {"Vzz_1e21_V_per_m2": 9.4, "asymmetry": 0.33, "isotope": "79Br", "quadrupole_coupling_size_MHz": 70.2, "highest_NQR_line_MHz": 35.7}}}, "ground_state": {"method": "r²SCAN+rVV10", "program": "dft", "energy_above_hull_meV_per_atom": 57, "magnetic_order": "ferromagnetic", "kind_of_order_is_decided_in_this_method": false}, "notes_on_the_results": {"notes": ["In 10²¹ V/m², Vzz comes out as −12.0 (asymmetry 0.68) at Np. That isn't given as a value, since the f shell may be partly filled, and this calculation can't be relied on for which of its orbitals are filled.", "By Löwdin's projections in the DFT code, Au's d orbitals hold 9.75 electrons, and dxy + dx²−y² − (dxz + dyz)/2 − dz² is +0.20, with z along the axis of Vzz. These counts move charge from anions to cations, so they compare only between sites with like neighbours, and to about 0.03 electron. A positive imbalance makes Vzz more positive, but uneven p orbitals, which aren't counted, often outweigh it.", "The gradient at Au is less sure than the known error says. Those of linear gold(I) were 11 to 38% too small, and those of square-planar gold(III) up to 1.9 mm/s off, most of all where the measured one is near zero.", "The remaining notes are on the crystal's structure and ground state.", "The crystal's relaxation moved far from the starting structure.", "The magnetic order is undecided, since the lowest states are too close to rank with confidence.", "The magnetic order is in doubt, since the runs that ranked the orders may have filled the orbitals differently."]}, "run_times": {"this_property": ["r²SCAN+rVV10 single point with electric field gradients, 3 runs (18 atoms, 75 k-points, spin-polarised): 56 s to 1.7 min each on 16 vCPUs (Intel Xeon), summing to 4.2 min.", "r²SCAN+rVV10 search for the lowest filling of the orbitals with electric field gradients (18 atoms, 75 k-points, spin-polarised): 5.7 min on 16 vCPUs (Intel Xeon).", "r²SCAN+rVV10 single point (18 atoms, 75 k-points, spin-polarised): 3.8 min on 16 vCPUs (Intel Xeon).", "Together these used 3.7 vCPU-hours."]}}